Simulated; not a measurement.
{"formula": "NaSrMnBr5", "space_group": "C2/c", "property": "orbital make-up of the electronic states", "method": {"name": "r²SCAN+U+rVV10 (U = 1.7 eV on Mn), with Löwdin's projections of the states", "program": "our DFT code", "known_error": "In our tests on eleven compounds of Cr to Ni, VASP's U, which acts on other orbitals than our DFT code's, gave the d states 1 to 9 points more of the valence edge, in one made the lowest empty state another band's, and moved the d states' centre up by up to 0.4 eV and the anion's p down by up to 0.6 in the five where those were compared, while another choice of orbitals often changes a share by 10 to 60% of itself."}, "notes": ["Our DFT code projects the states on free atoms' orbitals, made orthogonal by Löwdin's method, and our own script averages over energy, so counts and shares are approximate.", "A shell's centre is the mean energy of the middle 80% of its filled states, over all its element's atoms, and its marks are the means around their 10% and 90% points. Its count includes its share of the bonds, so a formally empty shell has one too.", "Energies are from the valence-band top, and states are counted down to −12 eV, or −17 for Br 4p. A shell may have gaps between its marks, so its centre is a mean and needn't be a level. Weight in a distant band can pull a mark far out, and the centre too.", "The U lowers the filled states of the shell that it acts on and raises the empty ones, so these figures depend on its size.", "The shares of the highest filled and the lowest empty state are means over any states that are degenerate with them. Those within 0.3 eV can differ, since a flatter band nearby can outweigh that state.", "The empty d shell of Sr is projected on for the shares, and not for the counts.", "The d shell of Sr is wide enough to take in part of the neighbours' states, so its weight in the filled states can be too high.", "These states are calculated without spin–orbit coupling, which would split Br 4p.", "The remaining notes are on the crystal's structure and ground state.", "In our tests on five chlorides and bromides, the gap in r²SCAN with a U was up to 1.5 eV too narrow.", "r²SCAN+U+rVV10 can choose the wrong magnetic order, or give one to a crystal that really has none."], "caution": "Some of these results are doubtful; see the notes after them.", "structure": {"cell": {"a": 9.459, "b": 12.219, "c": 10.404, "beta": 113.92}, "sites": [["Na", "4e", 0, 0.3547, 0.25], ["Sr", "4a", 0, 0, 0], ["Mn", "4e", 0, 0.6767, 0.25], ["Br", "4e", 0, 0.1169, 0.25], ["Br", "8f", 0.1559, 0.2037, 0.6609], ["Br", "8f", 0.1607, 0.4512, 0.9443]], "relaxed_in": "r²SCAN+U+rVV10 (U = 1.7 eV on Mn)", "starting_structure": "a calculated one from the Alexandria database"}, "values": {"filled_shells": {"Mn 3d": {"electrons_per_atom": 5.2, "centre_eV": -2.83, "lower_mark_eV": -3.5, "upper_mark_eV": -0.6}, "Br 4p": {"electrons_per_atom": 5.7, "centre_eV": -1.38, "lower_mark_eV": -2.8, "upper_mark_eV": -0.4}}, "shares_within_0.3_eV_of_the_valence_band_top_percent": {"Br 4p": 87, "Mn 3d": 10, "Sr 4d": 1, "the rest": 1}, "shares_within_0.3_eV_of_the_conduction_band_bottom_percent": {"Mn 3d": 21, "Br 4p": 4, "Sr 4d": 2, "the rest": 73}, "shares_of_the_highest_filled_state_percent": {"Br 4p": 89, "Mn 3d": 10, "the rest": 1}, "shares_of_the_lowest_empty_state_percent": {"Br 4p": 3, "Mn 3d": 2, "Sr 4d": 1, "the rest": 94}}, "ground_state": {"method": "r²SCAN+U+rVV10", "program": "our DFT code", "energy_above_hull_meV_per_atom": 101, "magnetic_order": "antiferromagnetic", "kind_of_order_is_decided_in_this_method": false}, "notes_on_the_results": {"notes": ["The rest of the states lies in shells that aren't named, such as most elements' outer s, or in no orbital, as between the atoms. At the conduction-band bottom it is so large that the named shells are a poor description. Most metals' empty p shells aren't projected on, so their neighbours' counts and shares take in part of that weight.", "The remaining notes are on the crystal's structure and ground state.", "The magnetic order is undecided, since the lowest states are too close to rank with confidence.", "The gap depends on the order: in r²SCAN+U+rVV10 and on the same k-points, another state, with a net moment of 5.0 μB per formula unit, has a gap that is 0.18 eV narrower."]}, "run_times": {"this_property": ["Our DFT code, r²SCAN+U+rVV10 single point with density of states, 2 runs (32 atoms, 3×3×3 k-mesh, 210-point k-mesh for the density of states, spin-polarised): 3.8 to 6.2 min each on 16 vCPUs (Intel Xeon).", "Of these, the runs added for the analysis of the shells (methods run: r²SCAN+U+rVV10) used 1.7 vCPU-hours.", "Of these, the runs added for the analysis of the band edges (methods run: r²SCAN+U+rVV10) used 61 vCPU-minutes.", "A calculation may also rest on runs that weren't added for it."]}}